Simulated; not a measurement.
{"formula": "TaSb2", "space_group": "C2/m", "property": "Mössbauer parameters", "of": {"nucleus": "121Sb"}, "method": {"name": "r²SCAN", "program": "dft", "known_error": "In our tests its isomer shifts missed 16 measured ones by 0.5 mm/s on average, and its quadrupole couplings missed 83 measured ones of various elements, three of them Sb's, by 10% in the median."}, "notes": ["The parameters are for atoms at rest. The coupling is eQVzz, for a tabulated quadrupole moment Q of −543 mb (Stone, IAEA, INDC(NDS)-0833, 2021). A site's number counts its element's sites in the structure's order.", "The isomer shift is against InSb, from the density at the nucleus by a straight line that is fitted to measured shifts. In our tests that line put InSb itself at +0.47 mm/s, and not at zero. How well it ranks similar crystals hasn't been tested.", "Spin–orbit coupling is left out, which can move the gradients at and beside Ta and Sb. In our tests it moved some heavy elements' by next to nothing, and Bi's in Bi₂Se₃ by over half."], "values": {"sites": {"Sb1": {"isomer_shift_mm_per_s": 0.12, "quadrupole_coupling_mm_per_s": 8.88, "Vzz_1e21_V_per_m2": -20.2, "asymmetry": 0.8, "Vzz_axis": "at 78° to its shortest bond (to Sb)"}, "Sb2": {"isomer_shift_mm_per_s": 0.57, "quadrupole_coupling_mm_per_s": 3.28, "Vzz_1e21_V_per_m2": -7.49, "asymmetry": 0.61, "Vzz_axis": "at 47° to its shortest bond (to Ta)"}}, "mean_isomer_shift_mm_per_s": 0.35}, "structure": {"cell": {"a": 10.272, "b": 3.69, "c": 8.356, "beta": 120.48}, "sites": [["Ta", "4i", 0.151, 0, 0.1893], ["Sb", "4i", 0.1483, 0, 0.5347], ["Sb", "4i", 0.4048, 0, 0.11]], "relaxed_in": "r²SCAN", "starting_structure": "a calculated one from the Materials Project"}, "ground_state": {"method": "r²SCAN", "program": "dft", "energy_above_hull_meV_per_atom": 0, "magnetic_order": "none"}, "notes_on_the_results": {"notes": ["By Löwdin's projections, Sb1's valence shell holds 1.60 s and 3.34 p electrons, of which the p orbital along the axis of Vzz holds 1.25 electrons, and the two across it 1.05 each on average; Sb2's valence shell holds 1.61 s and 3.45 p electrons, of which the p orbital along the axis of Vzz holds 1.20 electrons, and the two across it 1.12 each on average. These counts move charge from anions to cations, so they compare only between sites with like neighbours, and to about 0.03 electron. They can explain a change of tens of percent in a gradient, but no smaller one. In a few test crystals an s electron was worth about −19 mm/s of shift, and a p electron +1."]}, "run_times": {"this_property": ["r²SCAN single point with electric field gradients, 2 runs (6 atoms): 9 s (1,470 k-points) and 17 s (3,072 k-points) on 16 vCPUs (AMD EPYC).", "r²SCAN single point (6 atoms, 756 k-points): 26 s on 4 vCPUs (AMD EPYC).", "Together these used 8.7 vCPU-minutes."]}}